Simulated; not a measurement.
{"formula": "CaFeAsF", "space_group": "P4/nmm", "property": "dielectric response", "method": {"name": "r²SCAN finite displacements for the vibrations and the Born charges, by forces and Berry phases, and PBEsol+U (U = 3.5 eV on Fe) perturbation theory for the electronic permittivity, at 0 K, in its magnetic order and averaged over that order's domains", "program": "dft", "known_error": "In our tests on magnetic insulators, nearly all with a U, PBEsol's electronic permittivity on its own structures was typically 17% above the measured one (17 crystals, whose mean errors ran from 5 to 40%), and in CrN, where it stood in as it does here, both permittivities were about 35% above those of one measured film."}, "notes": ["The indices and the reflectance, at normal incidence, hold well below the gap and above the vibrations, and the polarisability is by Clausius and Mossotti's relation. A single permittivity is a mean over directions, and the single index and the reflectance follow from the mean electronic permittivity. The principal indices are listed lowest first, and the birefringence is their spread.", "Tensors have x along a and y in the plane of a and b, and a Born tensor is that of the atom at its site's listed position, with a row for each direction of the field.", "The listed frequencies are harmonic, at Γ and transverse, with each degenerate set given once. Stability away from Γ wasn't calculated.", "The remaining notes are on the crystal's structure and ground state.", "In square sheets of Fe in tetrahedra, r²SCAN gives moments that are too large, and often a gap. Real crystals with such sheets are mostly metals, with smaller moments or, as in FeSe and LiFeAs, no magnetic order.", "r²SCAN can choose the wrong magnetic order, or give one to a crystal that really has none."], "caution": "Some of these results are doubtful; see the notes after them.", "structure": {"origin_choice": 2, "cell": {"a": 3.915, "c": 8.583}, "sites": [["Ca", "2c", 0.25, 0.25, 0.3502], ["Fe", "2a", 0.75, 0.25, 0], ["As", "2c", 0.25, 0.25, 0.8314], ["F", "2b", 0.75, 0.25, 0.5]], "relaxed_in": "r²SCAN", "starting_structure": "a calculated one from the Open Quantum Materials Database"}, "values": {"static_permittivity": 22.2, "electronic_permittivity": 14.8, "ionic_permittivity": 7.38, "refractive_index": 3.84, "principal_refractive_indices": [2.304, 4.416, 4.416], "birefringence": 2.112, "reflectance_below_the_gap": 0.345, "electronic_polarisability_Å3_per_formula_unit": 12.9, "static_permittivity_tensor": [[25.7, 0, 0], [0, 25.7, 0], [0, 0, 15.1]], "electronic_permittivity_tensor": [[19.5, 0, 0], [0, 19.5, 0], [0, 0, 5.31]], "born_charges_e": [{"site": "Ca", "mean": 2.97, "tensor": [[2.69, 0, 0], [0, 2.69, 0], [0, 0, 3.52]]}, {"site": "Fe", "mean": 0.46, "tensor": [[0.66, 0, 0], [0, 0.66, 0], [0, 0, 0.04]]}, {"site": "As", "mean": -1.68, "tensor": [[-2.0, 0, 0], [0, -2.0, 0], [0, 0, -1.03]]}, {"site": "F", "mean": -1.74, "tensor": [[-1.35, 0, 0], [0, -1.35, 0], [0, 0, -2.53]]}], "infrared_active_frequencies_cm-1": [97, 128, 233, 257, 258, 308], "permittivity_that_each_adds": [1.77, 1.59, 0.35, 2.01, 0.68, 0.98], "other_optical_frequencies_cm-1": [120, 170, 182, 204, 240, 262, 263, 330], "highest_polar_longitudinal_frequency_cm-1": 417}, "ground_state": {"method": "r²SCAN", "program": "dft", "energy_above_hull_meV_per_atom": 0, "magnetic_order": "antiferromagnetic"}, "notes_on_the_results": {"notes": ["For one entry of the Born tensor of the site Fe, r²SCAN gives 0.66 e and HSE06 gives −2.51 e. So large a difference is rare in our runs, and either calculation's Born charges may be far off, as may any figure that rests on them.", "Perturbation theory here doesn't take r²SCAN with spin, so the electronic permittivity is PBEsol+U's, on the same structure. HSE06 gave no electronic permittivity. The response to a field didn't converge with the k-points of our usual mesh, and no finer one was run. So PBEsol stood in for HSE06, with a U of 3.5 eV on Fe. In our tests PBEsol+U's value was 8 to 34% above HSE06's in seven magnets, and 81% in one with a narrow gap, so it doesn't compare well with another crystal's in HSE06.", "Of the 7.38 that the ions add to the mean permittivity, 2.01 comes from the vibration at 257 cm⁻¹ (kinetic energy 66% F and 34% Ca), 1.77 from that at 97 cm⁻¹ (45% Ca, 23% F, 19% Fe and 13% As) and 1.59 from that at 128 cm⁻¹ (62% Ca, 19% As and 11% Fe). The polar vibrations' mean frequency, weighted by what each adds and taken over inverse squares, is 147 cm⁻¹.", "The lowest optical vibration's kinetic energy is 45% Ca, 23% F, 19% Fe and 13% As, and the highest one's 95% F.", "With so narrow a gap the electronic permittivity can be far off.", "Whether it has a gap depends on its magnetic state, since it is a metal in at least one other that was tried.", "The structure's symmetry forbids piezoelectricity.", "For comparison, the crystal was relaxed again and calculated wholly in PBEsol, with a U of 3.5 eV on Fe. Its volume there is 0.2% smaller. Its gap on the k-mesh is then 0.44 eV. That gives a mean electronic permittivity of 16.07 and a static one of 25.0, with the lowest vibration at 93 cm⁻¹. That relaxation, and any run in PBEsol with phonons or Berry phases, count in this record's times, but not in its values.", "A separate calculation in HSE06, on the structure that is given, and free to go on to a finer k-mesh, gave a mean electronic permittivity of 20.09.", "The remaining notes are on the crystal's structure and ground state.", "In its magnetic order, a distortion strains the crystal by up to 1.5%, which is averaged out in the structure that is given."]}, "run_times": {"this_property": ["r²SCAN finite-difference Γ-point phonons with their ground state (16 atoms, 147 k-points, spin-polarised): 3.7 min on 16 vCPUs (AMD EPYC).", "r²SCAN single point with Berry-phase polarisation, 11 runs (16 atoms, 7×7×7 k-mesh, spin-polarised): 18 s to 2.0 min each on 16 vCPUs, summing to 14 min.", "HSE06 single point (16 atoms, 32 k-points, spin-polarised): 32 s on 16 vCPUs (AMD EPYC).", "HSE06 DFPT permittivity and Born charges with their ground state (16 atoms, 32 k-points, spin-polarised): 43 min on 32 vCPUs (AMD EPYC).", "PBEsol+U single point, 12 runs (16 atoms, spin-polarised): from 6 s (24 k-points, light settings) to 33 s (192 k-points) on 4 vCPUs (AMD EPYC), summing to 2.7 min.", "PBEsol+U search for the lowest filling of the orbitals, 2 runs (16 atoms, 9 k-points, spin-polarised, light settings): 5 to 6 s each on 4 vCPUs (AMD EPYC).", "PBEsol+U single point with band energies, 4 runs (16 atoms, 147 k-points, spin-polarised): from 11 s (bands at 19 k-points) to 30 s (bands at 93 k-points) on 16 vCPUs (AMD EPYC), summing to 81 s.", "PBEsol+U DFPT permittivity and Born charges with their ground state (16 atoms, 147 k-points, 392-point k-mesh for the density and further k-points of its own for the field's response, spin-polarised): 3.1 min on 32 vCPUs (AMD EPYC).", "PBEsol+U relaxation (16 atoms, 72 k-points, spin-polarised, 6 steps): 13 s on 16 vCPUs (AMD EPYC).", "PBEsol+U DFPT Γ-point phonons, permittivity and Born charges with their ground state (16 atoms, 147 k-points, 392-point k-mesh for the density and further k-points of its own for the field's response, spin-polarised): 3.7 min on 32 vCPUs (AMD EPYC).", "Together these used 32 vCPU-hours."]}}